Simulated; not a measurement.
{"material": "amorphous SiO₂/largely crystalline HfO₂ with an oxide layer of 75% Sr and 25% Nb", "family": "dipole layers between amorphous silica and largely crystalline hafnia", "design": {"dopant": "Nb", "codopant": "Sr", "share": 75}, "added_cations_1e14_per_cm2": {"Nb": 1.81, "Sr": 5.44}, "method": "Learned potentials made this structure. NEP89 quenched the two films, and PET-MAD relaxed them, and then, with every mass set to 25 u, melted the middle of the stack at 5000 K, held it at 3200 K for 4.5 ps, cooled it to 1400 K in 9 ps and then to 100 K, and relaxed it. r²SCAN at 500 eV (PAW, Γ point, dipole correction) then relaxed it for up to 12 steps, towards 0.12 eV/Å. Atoms tagged 0 stayed where the potentials put them, and those tagged 2 moved as one body. The undoped stacks' and crystalline oxides' values were calculated beforehand in the DFT code, with the same PAW files. A threshold shift is the vacuum step of a blank, which is the same stack with a layer of HfO₂, less this stack's.", "check_against_measurements": "This method missed its check: for six elements, differences between mean shifts were 0.32 V off, where 0.25 was allowed and predicting no change gives 0.44. That supports a large change's direction, and not its size. The other quantities are unchecked. No measured shift was compared for Nb. Measured with Sr alone, in other stacks: the most negative of five caps of unknown dose (Kirsch et al., Applied Physics Letters, 2008), whose shifts were 0.25 to 0.6 V in size (Sivasubramani et al., VLSI Symposium 2007).", "limits": "There is no silicon channel, gate metal or fixed charge, and the layer was put at the interface by hand. The potentials have no explicit long-range electrostatics. PET-MAD's energies favour large dipoles more than r²SCAN's do, so it probably exaggerates differences between layers. The slab's free faces can set its gap. The melt's height is fixed by an assumed volume for each oxide, which the added thickness mostly repeats.", "note": "This is one small glass. Its step scatters from glass to glass by 0.6 to 1.2 V, depending on the layer, so only the mean of many is a prediction. A state's shares are as the DFT code divides it among the atoms, and another division would give other shares.", "zero_of_the_shifts": "The blank only adds HfO₂ to HfO₂, which should shift nothing, yet its vacuum step lies 0.26 ± 0.05 V from that of the stack with no layer, for an unknown cause. So the zero of these shifts is unsure by about that much, and those from the blank were mostly more negative than the measured ones.", "threshold_shift_of_all_cells_V": {"mean": -0.974, "standard_error": 0.083, "cells": 128, "mean_from_the_stack_with_no_layer": -0.709}, "r2SCAN": {"vacuum_step_hafnia_less_silica_eV": -0.024, "slab_gap_eV": 3.203, "highest_filled_state_shares": {"O": 0.93, "Si": 0.0, "Hf": 0.05, "Sr": 0.02, "Nb": 0.0}, "lowest_empty_state_shares": {"O": 0.33, "Si": 0.01, "Hf": 0.03, "Sr": 0.01, "Nb": 0.62}, "threshold_shift_V": -1.399, "largest_force_left_eV_per_angstrom": 0.11, "dopants": {"Nb": {"effective_coordination_number": 3.71, "oxygen_bond_angstrom": 1.844, "share_of_its_oxygens_on_Si": 0.38, "share_of_its_oxygens_on_Hf": 0.25}, "Sr": {"effective_coordination_number": 5.04, "oxygen_bond_angstrom": 2.498, "share_of_its_oxygens_on_Si": 0.33, "share_of_its_oxygens_on_Hf": 0.63}}, "Si_O_Si_bridges": 43, "oxygens_on_one_Si": 10, "O_O_bonds": 0}, "structure_from_the_learned_potentials": {"cell_angstrom": [10.5, 10.5, 29.0], "elements": "O O Si O O O O O O Si Si O Si Si Si O O O Si O O O Si O O O Si Si O O Si O O O Si O Si O O Si O O O O O Si O Si O Si Si O O Si Si Si O O O O O Si O O O O Si Si O O O O Hf Hf O Hf O O Hf O Hf O O Hf Hf O Hf O Hf O O O O O O Hf O O O O O Hf O Hf O O Hf Hf O O Hf O O O O O O O O O Hf O O O O Hf O O Hf Hf Hf O O Hf O Hf Hf O O O O O Hf O Sr O O O O Sr Sr O Nb O Sr Nb O Sr O O O O Sr", "tags": "1000010001111101010001000001111010010001110111011001110010010001001010101112121211112221212222111111221111212121222121221211221211112222222211221111111111111111111", "positions_angstrom": [[5.363, 4.432, 10.05], [2.27, 1.735, 8.251], [4.449, 5.534, 6.054], [8.019, 7.15, 5.061], [8.524, 3.012, 6.286], [1.714, 7.073, 10.574], [5.318, 6.712, 5.313], [0.569, 9.319, 8.501], [6.514, 10.289, 7.551], [2.844, 0.776, 9.49], [2.651, 7.131, 11.927], [5.716, 8.66, 9.516], [1.18, 4.071, 16.896], [2.318, 4.192, 11.947], [6.81, 8.898, 8.369], [0.894, 5.26, 18.033], [5.598, 1.404, 5.688], [8.34, 9.05, 9.031], [6.651, 0.181, 5.953], [6.735, 7.722, 7.259], [9.37, 0.597, 7.705], [3.506, 3.116, 12.225], [8.494, 4.187, 7.398], [1.124, 5.967, 8.177], [9.398, 8.479, 6.752], [2.342, 7.92, 7.03], [1.857, 1.486, 6.664], [9.43, 3.978, 10.0], [4.21, 1.403, 10.265], [2.561, 4.36, 16.174], [10.129, 2.714, 12.468], [7.057, 4.287, 8.099], [10.491, 3.474, 16.007], [2.818, 5.676, 5.96], [5.484, 4.293, 8.443], [2.773, 5.64, 12.568], [4.62, 2.615, 6.186], [8.17, 0.663, 5.516], [8.886, 5.684, 6.982], [5.618, 7.965, 10.963], [1.873, 8.105, 12.98], [6.524, 6.634, 10.883], [1.88, 10.378, 6.432], [4.109, 7.682, 11.479], [10.237, 5.361, 10.275], [1.224, 5.728, 9.769], [4.791, 5.529, 7.649], [7.005, 3.231, 13.168], [6.334, 8.989, 11.989], [1.972, 9.331, 7.665], [1.638, 6.504, 6.71], [4.273, 0.658, 12.892], [0.918, 3.757, 12.67], [6.574, 5.032, 10.977], [9.27, 1.555, 6.382], [6.573, 7.714, 5.639], [2.149, 4.493, 10.334], [0.367, 1.914, 6.105], [4.869, 4.063, 5.454], [0.208, 9.614, 14.992], [4.868, 2.918, 7.788], [9.285, 6.987, 6.1], [3.149, 9.836, 8.657], [6.118, 2.111, 12.232], [9.59, 3.572, 8.426], [6.321, 9.27, 5.167], [4.471, 1.861, 11.809], [9.541, 9.507, 8.008], [1.799, 0.552, 10.648], [3.066, 2.214, 5.866], [7.95, 4.381, 10.479], [0.346, 6.641, 5.708], [4.89, 4.21, 19.742], [8.257, 4.146, 19.804], [10.032, 0.336, 20.293], [3.077, 0.579, 22.402], [6.656, 0.269, 20.196], [8.327, 9.671, 21.923], [4.597, 9.93, 16.58], [6.576, 7.266, 23.936], [10.03, 1.55, 18.709], [4.86, 2.653, 18.243], [10.159, 5.588, 20.304], [6.629, 1.456, 18.513], [10.076, 5.827, 22.413], [3.073, 4.453, 23.887], [8.33, 3.162, 23.509], [5.476, 9.28, 14.796], [4.828, 8.414, 23.507], [10.062, 8.279, 20.21], [1.328, 6.943, 22.12], [4.825, 1.698, 22.116], [4.827, 6.945, 22.118], [3.075, 9.703, 23.87], [2.921, 8.608, 15.92], [8.325, 9.364, 19.821], [6.282, 0.56, 16.656], [1.366, 2.836, 18.054], [8.298, 2.704, 18.181], [0.461, 6.79, 15.55], [10.075, 7.265, 23.936], [3.077, 5.826, 22.413], [2.923, 0.328, 20.298], [1.406, 4.231, 19.882], [4.651, 0.161, 18.531], [10.106, 3.059, 20.019], [6.576, 5.829, 22.41], [3.051, 1.497, 18.622], [10.081, 2.013, 23.929], [8.484, 8.064, 18.188], [8.327, 8.417, 23.508], [5.117, 8.294, 17.792], [8.332, 4.421, 21.93], [1.331, 1.697, 22.111], [1.322, 9.669, 21.922], [8.42, 5.464, 18.266], [6.579, 9.709, 23.879], [3.345, 1.054, 16.462], [4.832, 9.67, 21.924], [10.082, 4.455, 23.887], [4.853, 9.189, 19.866], [3.077, 2.009, 23.936], [6.6, 5.515, 20.238], [3.106, 8.297, 19.805], [4.822, 4.419, 21.93], [4.826, 3.162, 23.511], [6.575, 2.999, 20.007], [6.577, 4.456, 23.881], [6.654, 6.786, 18.156], [10.045, 6.879, 18.713], [1.352, 9.347, 19.757], [3.034, 5.493, 20.176], [8.325, 6.946, 22.119], [10.079, 0.578, 22.403], [6.577, 2.015, 23.932], [1.327, 8.413, 23.507], [6.577, 0.58, 22.404], [3.079, 7.263, 23.939], [10.076, 9.707, 23.878], [8.328, 1.697, 22.116], [5.14, 5.349, 18.059], [3.058, 3.013, 19.976], [1.33, 3.162, 23.509], [1.327, 4.418, 21.928], [0.296, 9.887, 11.749], [8.485, 0.202, 18.244], [8.661, 3.236, 13.039], [6.671, 3.281, 14.712], [9.923, 2.698, 10.843], [4.682, 3.394, 16.016], [1.232, 1.391, 15.213], [1.033, 8.059, 18.164], [1.369, 8.2, 14.96], [0.045, 1.325, 13.093], [8.057, 9.272, 16.032], [6.004, 10.255, 13.352], [7.14, 6.82, 16.273], [3.072, 6.763, 17.79], [6.428, 4.629, 12.521], [6.605, 8.188, 19.894], [7.637, 0.214, 13.849], [1.221, 0.361, 18.302], [8.421, 4.76, 15.849]]}, "structure_after_r2SCAN": {"cell_angstrom": [10.5, 10.5, 29.0], "elements": "O O Si O O O O O O Si Si O Si Si Si O O O Si O O O Si O O O Si Si O O Si O O O Si O Si O O Si O O O O O Si O Si O Si Si O O Si Si Si O O O O O Si O O O O Si Si O O O O Hf Hf O Hf O O Hf O Hf O O Hf Hf O Hf O Hf O O O O O O Hf O O O O O Hf O Hf O O Hf Hf O O Hf O O O O O O O O O Hf O O O O Hf O O Hf Hf Hf O O Hf O Hf Hf O O O O O Hf O Sr O O O O Sr Sr O Nb O Sr Nb O Sr O O O O Sr", "tags": "1000010001111101010001000001111010010001110111011001110010010001001010101112121211112221212222111111221111212121222121221211221211112222222211221111111111111111111", "positions_angstrom": [[5.378, 4.432, 10.048], [2.27, 1.735, 8.251], [4.449, 5.534, 6.054], [8.019, 7.15, 5.061], [8.524, 3.012, 6.286], [1.801, 7.01, 10.513], [5.318, 6.712, 5.313], [0.569, 9.319, 8.501], [6.514, 10.289, 7.551], [2.849, 0.766, 9.493], [2.702, 7.056, 11.883], [5.688, 8.623, 9.473], [1.109, 3.675, 16.7], [2.386, 4.107, 11.88], [6.81, 8.898, 8.369], [0.743, 4.802, 17.862], [5.598, 1.404, 5.688], [8.336, 9.049, 9.023], [6.651, 0.181, 5.953], [6.735, 7.722, 7.259], [9.37, 0.597, 7.705], [3.597, 3.064, 12.144], [8.494, 4.187, 7.398], [1.124, 5.967, 8.177], [9.398, 8.479, 6.752], [2.342, 7.92, 7.03], [1.857, 1.486, 6.664], [9.453, 3.95, 10.01], [4.249, 1.334, 10.221], [2.532, 4.046, 16.109], [10.187, 2.647, 12.45], [7.057, 4.287, 8.099], [10.473, 3.171, 15.704], [2.818, 5.676, 5.96], [5.484, 4.293, 8.443], [2.856, 5.558, 12.491], [4.62, 2.615, 6.186], [8.17, 0.663, 5.516], [8.886, 5.684, 6.982], [5.642, 7.949, 10.935], [1.83, 7.956, 12.924], [6.547, 6.62, 10.857], [1.88, 10.378, 6.432], [4.144, 7.685, 11.496], [10.289, 5.318, 10.29], [1.27, 5.669, 9.752], [4.791, 5.529, 7.649], [7.039, 3.148, 13.047], [6.405, 8.996, 11.888], [1.972, 9.331, 7.665], [1.638, 6.504, 6.71], [4.44, 0.692, 12.901], [0.99, 3.673, 12.599], [6.602, 5.02, 10.977], [9.27, 1.555, 6.382], [6.573, 7.714, 5.639], [2.193, 4.417, 10.265], [0.367, 1.914, 6.105], [4.869, 4.063, 5.454], [0.014, 9.219, 14.841], [4.868, 2.918, 7.788], [9.285, 6.987, 6.1], [3.149, 9.836, 8.657], [6.225, 2.155, 11.964], [9.59, 3.572, 8.426], [6.321, 9.27, 5.167], [4.592, 1.831, 11.736], [9.541, 9.507, 8.008], [1.812, 0.539, 10.653], [3.066, 2.214, 5.866], [7.977, 4.385, 10.46], [0.346, 6.641, 5.708], [4.75, 3.715, 19.551], [8.126, 3.655, 19.607], [9.883, -0.193, 20.098], [2.929, 0.042, 22.21], [6.501, -0.249, 20.005], [8.179, 9.134, 21.731], [4.461, 9.46, 16.397], [6.428, 6.728, 23.744], [9.874, 1.044, 18.551], [4.71, 2.174, 18.067], [9.993, 5.062, 20.112], [6.486, 0.974, 18.34], [9.928, 5.289, 22.221], [2.925, 3.915, 23.694], [8.182, 2.625, 23.317], [5.402, 8.874, 14.614], [4.68, 7.876, 23.315], [9.932, 7.766, 20.035], [1.18, 6.406, 21.928], [4.677, 1.16, 21.924], [4.679, 6.408, 21.926], [2.927, 9.166, 23.678], [2.769, 8.162, 15.781], [8.17, 8.854, 19.648], [6.116, 0.154, 16.433], [1.23, 2.363, 17.778], [8.178, 2.211, 18.008], [0.25, 6.363, 15.269], [9.927, 6.728, 23.744], [2.929, 5.289, 22.221], [2.776, -0.192, 20.087], [1.264, 3.732, 19.694], [4.52, -0.32, 18.336], [9.99, 2.543, 19.834], [6.428, 5.292, 22.218], [2.914, 1.01, 18.426], [9.933, 1.475, 23.737], [8.348, 7.578, 18.023], [8.179, 7.879, 23.316], [4.989, 7.823, 17.592], [8.184, 3.884, 21.738], [1.183, 1.159, 21.919], [1.174, 9.131, 21.73], [8.279, 4.988, 18.068], [6.431, 9.171, 23.687], [3.208, 0.576, 16.281], [4.684, 9.132, 21.732], [9.934, 3.918, 23.695], [4.706, 8.694, 19.674], [2.929, 1.472, 23.744], [6.462, 4.992, 20.048], [2.957, 7.796, 19.595], [4.674, 3.882, 21.738], [4.678, 2.625, 23.319], [6.44, 2.488, 19.811], [6.429, 3.918, 23.689], [6.516, 6.307, 17.96], [9.898, 6.392, 18.551], [1.209, 8.848, 19.559], [2.897, 4.981, 19.971], [8.177, 6.408, 21.926], [9.931, 0.04, 22.211], [6.429, 1.478, 23.74], [1.179, 7.875, 23.315], [6.429, 0.042, 22.212], [2.931, 6.726, 23.747], [9.928, 9.169, 23.686], [8.18, 1.159, 21.924], [5.03, 4.858, 17.865], [2.887, 2.498, 19.78], [1.182, 2.624, 23.317], [1.179, 3.88, 21.736], [0.298, 9.797, 11.726], [8.316, -0.292, 18.064], [8.709, 3.188, 13.01], [6.631, 3.014, 14.563], [9.933, 2.651, 10.823], [4.61, 2.964, 15.849], [1.007, 0.939, 15.28], [0.87, 7.585, 17.938], [1.19, 7.813, 14.848], [0.063, 1.23, 13.046], [7.955, 8.805, 15.914], [6.008, 10.079, 13.388], [7.019, 6.423, 16.087], [2.951, 6.264, 17.612], [6.509, 4.625, 12.528], [6.452, 7.674, 19.706], [7.634, 0.01, 13.893], [1.061, -0.112, 18.087], [8.43, 4.476, 15.605]]}, "run_times": ["melt and quench of 2 cells with the learned potential PET-MAD, 64 runs (163 atoms): 3,030 to 8,620 s each on 4 vCPUs (AMD EPYC, Intel Xeon).", "r²SCAN relaxation, 128 runs (163 atoms): 146 to 1,236 s each on 16 vCPUs (AMD EPYC, Intel Xeon).", "HSE06 single point, 4 runs (163 atoms): 432 to 804 s each on 16 vCPUs (AMD EPYC)."]}